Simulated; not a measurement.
{"formula": "Bi4Ta2O11", "space_group": "P-1", "property": "Seebeck coefficient against doping and temperature", "of": {"carriers": "electrons"}, "method": {"name": "Boltzmann equation at a constant relaxation time, on HSE06's bands with spin–orbit coupling, as our own script fitted them to its levels and r²SCAN's", "program": "The DFT code and BoltzTraP2 26.3.1", "known_error": "In our only tests with gaps over 1 eV in r²SCAN, on three oxides and TiCoSb, whose gaps reach 2.2 eV, it fell short of all 14 measured coefficients, typically by a third. Our checks add no k-points between the lines that a note describes, so a value can occasionally be off by several times what they show, above all where many bands cross near an edge, as in a supercell."}, "notes": ["Each mass is that of one parabolic band with as many electrons and the same conductivity or Seebeck coefficient.", "The values without an axis are for grains of all orientations side by side. In so low a symmetry the axes are the conductivity's principal ones, which are found anew at each doping and temperature.", "While one sign of carrier conducts, the coefficient depends on how the relaxation time changes with energy, and not on its length. The second set of values has scattering in proportion to the density of states, which in doped crystals missed measurements by more, nearly always falling short, and sometimes had the wrong sign.", "The highest power factor is sought among the dopings of 10¹⁷ to 10²¹ per cm³ that give the coefficient the carriers' own sign, and leave the Fermi level within 0.5 eV of the gap.", "Doping only moves the Fermi level in the static crystal's bands, which is crude at 10²¹ per cm³. Phonon drag and polarons are left out, and whether the crystal can be so doped or so heated isn't calculated.", "The remaining notes are on the crystal's structure and ground state.", "With spin–orbit coupling a gap in r²SCAN is usually too narrow, so it needn't be nearer the real one than the gap without."], "caution": "The crystal's structure or ground state is in some doubt; see the notes after the results.", "structure": {"cell": {"a": 6.613, "b": 7.668, "c": 9.942, "alpha": 79.01, "beta": 89.57, "gamma": 89.87}, "sites": [["Bi", "2i", 0.0679, 0.0488, 0.3169], ["Bi", "2i", 0.1096, 0.5459, 0.3317], ["Bi", "2i", 0.2491, 0.8732, 0.023], ["Bi", "2i", 0.2644, 0.3749, 0.0196], ["Ta", "2i", 0.4105, 0.2024, 0.6906], ["Ta", "2i", 0.4155, 0.703, 0.6865], ["O", "2i", 0.0408, 0.0875, 0.1049], ["O", "2i", 0.0947, 0.6131, 0.118], ["O", "2i", 0.1316, 0.2576, 0.651], ["O", "2i", 0.1315, 0.6565, 0.673], ["O", "2i", 0.2832, 0.2691, 0.2623], ["O", "2i", 0.2862, 0.8542, 0.2629], ["O", "2i", 0.3428, 0.9464, 0.713], ["O", "2i", 0.3884, 0.1754, 0.8947], ["O", "2i", 0.4123, 0.6335, 0.9014], ["O", "2i", 0.4821, 0.4537, 0.685], ["O", "2i", 0.4941, 0.7823, 0.4998]], "relaxed_in": "r²SCAN", "starting_structure": "a calculated one from the Materials Project"}, "values": {"net_doping_per_cm3": [1e+18, 1e+19, 1e+20, 1e+21], "seebeck_coefficient_microvolt_per_K": {"300 K": [-625, -427, -236, -74], "600 K": [-710, -512, -315, -128], "900 K": [-753, -555, -357, -164]}, "seebeck_coefficient_with_scattering_by_density_of_states_microvolt_per_K": {"300 K": [-535, -338, -154, -18], "600 K": [-646, -448, -253, -81], "900 K": [-707, -509, -312, -129]}, "seebeck_coefficient_by_axis_microvolt_per_K": {"best conducting": {"300 K": [-626, -428, -233, -65], "600 K": [-709, -511, -314, -129], "900 K": [-752, -553, -356, -162]}, "second": {"300 K": [-626, -429, -242, -83], "600 K": [-713, -514, -317, -126], "900 K": [-754, -555, -357, -162]}, "third": {"300 K": [-619, -422, -236, -79], "600 K": [-711, -513, -316, -128], "900 K": [-758, -559, -362, -169]}}, "conductivity_over_relaxation_time_1e18_per_ohm_m_s": {"300 K": [0.013, 0.13, 1.3, 7.9], "600 K": [0.0078, 0.077, 0.75, 5.7], "900 K": [0.0054, 0.054, 0.53, 4.4]}, "conductivity_over_relaxation_time_by_axis_1e18_per_ohm_m_s": {"best conducting": {"300 K": [0.021, 0.21, 2.0, 12], "600 K": [0.012, 0.12, 1.1, 8.5], "900 K": [0.0082, 0.082, 0.8, 6.7]}, "second": {"300 K": [0.013, 0.13, 1.2, 8.1], "600 K": [0.0075, 0.075, 0.73, 5.7], "900 K": [0.0053, 0.053, 0.52, 4.3]}, "third": {"300 K": [0.007, 0.069, 0.64, 4.2], "600 K": [0.004, 0.04, 0.39, 3.0], "900 K": [0.0028, 0.028, 0.28, 2.3]}}, "fermi_level_above_the_conduction_band_bottom_eV": {"300 K": [-0.12, -0.06, 0.0, 0.09], "600 K": [-0.32, -0.2, -0.08, 0.06], "900 K": [-0.53, -0.35, -0.17, 0.02]}, "conductivity_mass_in_electron_masses": {"300 K": [2.1, 2.1, 2.2, 3.6], "600 K": [3.6, 3.6, 3.8, 4.9], "900 K": [5.2, 5.2, 5.3, 6.3]}, "seebeck_mass_in_electron_masses": {"300 K": [2.8, 2.8, 2.8, 2.5], "600 K": [2.7, 2.7, 2.7, 2.4], "900 K": [2.5, 2.5, 2.5, 2.3]}, "highest_power_factor_over_relaxation_time_1e10_W_per_m_K2_s": {"300 K": 8.0, "600 K": 11, "900 K": 12}, "doping_at_that_power_factor_per_cm3": {"300 K": 2e+20, "600 K": 5e+20, "900 K": 7e+20}, "seebeck_coefficient_at_that_power_factor_microvolt_per_K": {"300 K": -172, "600 K": -188, "900 K": -192}, "gap_of_these_bands_eV": 3.65}, "ground_state": {"method": "r²SCAN", "program": "dft", "energy_above_hull_meV_per_atom": 0, "magnetic_order": "none"}, "notes_on_the_results": {"notes": ["The bands are r²SCAN's, corrected by a fit to HSE06's own levels at 36 k-points. Near the edges the fit misses a point that is left out of it by about 5 meV, on average.", "The bands have a gap of 3.65 eV, against a gap of 2.91 eV in r²SCAN with spin–orbit coupling.", "Within 0.3 eV of their bottom, the conduction bands have minima at the zone-boundary point k = (0, 0, 0.5) (one valley), at Γ (one valley, 0.03 eV higher), at a point near k = (0, 0, 0.14) (2 valleys, 0.15 eV higher) and at the zone-boundary point k = (0.5, 0, 0.5) (one valley, 0.21 eV higher). Here k is in the reciprocal axes of the conventional cell. Valleys with a barrier of under 15 meV between them count as one. Where two bands cross, the interpolation can make the crossing look like a valley.", "The sums count the calculated bands' states within 1.2 eV of the band edges, with BoltzTraP2's limit on the Fermi function's argument (fd._FD_XMAX) set to 60. For the second set, our script finds the mean squared velocity at each energy in bins of 0.005 meV, on up to eight randomly shifted k-meshes.", "BoltzTraP2 interpolated the bands from 609 k-points that symmetry leaves distinct, and misses further points near the edges by about 1 meV. The crystal's lattice planes lie up to 9.8 Å apart, so each k-point near a band edge was put on a line of 12 across the zone, at right angles to those planes. As a check, the sums were repeated with lines of half as many, and with a Fourier series that is smoother from one line to the next, each time with other random shifts. That changes the given tables of Seebeck coefficients and conductivities by 4% or less, with a coefficient's size taken as at least 86 μV/K and at most 500.", "The remaining notes are on the crystal's structure and ground state.", "The ground state's band edges weren't searched for again with spin–orbit coupling, so its gap with that may be too wide.", "Without spin–orbit coupling, a wide gap in r²SCAN of an oxide of Bi is typically within about 10% of the measured edge of absorption."]}, "run_times": {"this_property": ["r²SCAN+SOC single point with band energies, 17 runs (34 atoms, 18 k-points): from 35 s (bands at 6 k-points) to 2.7 min (bands at 46 k-points) on 16 vCPUs, summing to 26 min.", "Gaussian-process model of a hybrid's correction to the bands, 3 runs: 2 s each on 4 vCPUs (AMD EPYC), summing to 6 s.", "HSE06+SOC single point with band energies, 5 runs (34 atoms, 8 k-points, bands at 6 k-points, light settings): 3.2 to 3.5 min each on 32 vCPUs (AMD EPYC), summing to 17 min.", "BoltzTraP2, band interpolation and Boltzmann transport, 3 runs (34 atoms, 18 bands): from 23 s to 27 s (both of those: 609 irreducible k-points) on 4 vCPUs (AMD EPYC), summing to 75 s.", "BoltzTraP2, band interpolation and search for valleys (34 atoms, 18 bands, 203 irreducible k-points): 4 s on 4 vCPUs (AMD EPYC).", "Together these used 16 vCPU-hours."]}}